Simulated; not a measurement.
{"formula": "NaAgF4", "space_group": "I4/mcm", "property": "electric field gradients and quadrupole couplings", "method": {"name": "r²SCAN", "program": "dft", "known_error": "In our tests on 74 crystals, 83 quadrupole couplings of various elements lay typically 10% from the measured ones, and within 25% four times in five, though small ones can be far off."}, "notes": ["The gradients are for atoms at rest. Vzz is the tensor's principal value of largest size. A coupling is the size of eQVzz/h, for the isotope's tabulated quadrupole moment Q (Stone, IAEA, INDC(NDS)-0833, 2021).", "The remaining notes are on the crystal's structure and ground state.", "In our tests on oxides and fluorides of Cu or Ag that is beyond divalent, the gap in r²SCAN was typically 45 to 65% narrower than HSE06's, which may itself be too wide."], "values": {"sites": {"Na": {"Vzz_1e21_V_per_m2": 0.31, "asymmetry": 0.0, "Vzz_axis": "along c", "isotope": "23Na", "quadrupole_coupling_size_MHz": 0.781, "highest_NQR_line_MHz": 0.39}, "Ag": {"Vzz_1e21_V_per_m2": -21.9, "asymmetry": 0.11}, "F": {"Vzz_1e21_V_per_m2": 20.8, "asymmetry": 0.05}}}, "structure": {"cell": {"a": 5.498, "c": 10.462}, "sites": [["Na", "4a", 0, 0, 0.25], ["Ag", "4d", 0, 0.5, 0], ["F", "16l", 0.1791, 0.6791, 0.1273]], "relaxed_in": "r²SCAN", "starting_structure": "a measured one from the Crystallography Open Database"}, "ground_state": {"method": "r²SCAN", "program": "dft", "energy_above_hull_meV_per_atom": 0, "magnetic_order": "none"}, "run_times": {"this_property": ["r²SCAN single point with electric field gradients (12 atoms, 245 k-points): 8 s on 4 vCPUs (AMD EPYC)."]}}